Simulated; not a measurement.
{"formula": "Sb11S18", "space_group": "P1", "property": "orbital make-up of the electronic states", "method": {"name": "r²SCAN+rVV10, with Löwdin's projections of the states", "program": "our DFT code", "known_error": "In our tests on 61 crystals, our DFT code and VASP agreed within 0.05 eV on a centre and 1 point on a share nine times in ten, but another choice of orbitals often changes a share by 10 to 60% of itself, and typically moves a centre by 0.1 eV, or by 0.3 for an early metal's d and 0.7 for a metal's p."}, "notes": ["Our DFT code projects the states on free atoms' orbitals, made orthogonal by Löwdin's method, and our own script averages over energy, so counts and shares are approximate.", "A shell's centre is the mean energy of the middle 80% of its filled states, over all its element's atoms, and its marks are the means around their 10% and 90% points. Its count includes its share of the bonds, so a formally empty shell has one too.", "Energies are from the Fermi level, and states are counted down to −17 eV. A shell may have gaps between its marks, so its centre is a mean and needn't be a level. Weight in a distant band can pull a mark far out, and the centre too.", "Densities of states are of both spins, and are converged to about 5%, except beside narrow peaks and in dips. Those at the Fermi level are averaged over about 0.1 eV, so beside a steep edge they take in its tail.", "The rest of the states lies in shells that aren't named, such as most elements' outer s, or in no orbital, as between the atoms.", "These states are calculated without spin–orbit coupling, which would split Sb 5p."], "caution": "The crystal's structure or ground state is in some doubt; see the notes after the results.", "structure": {"cell": {"a": 6.642, "b": 7.938, "c": 15.175, "alpha": 75.82, "beta": 80.99, "gamma": 72.3}, "sites": [["Sb", "1a", 0, 0, 0], ["Sb", "1a", 0.0157, 0.518, -0.0094], ["Sb", "1a", 0.2583, 0.2146, 0.4575], ["Sb", "1a", 0.2157, 0.7349, 0.4502], ["Sb", "1a", 0.3163, 0.3892, 0.6568], ["Sb", "1a", 0.246, 0.9301, 0.688], ["Sb", "1a", 0.4369, 0.5812, 0.1463], ["Sb", "1a", 0.4436, 0.1043, 0.1249], ["Sb", "1a", 0.6301, 0.4163, 0.868], ["Sb", "1a", 0.8664, 0.1627, 0.2769], ["Sb", "1a", 0.8791, 0.6877, 0.2615], ["S", "1a", 0.04, 0.2455, 0.6084], ["S", "1a", 0.1744, 0.4006, 0.1947], ["S", "1a", 0.1759, 0.8568, 0.2107], ["S", "1a", 0.262, 0.717, 0.9505], ["S", "1a", 0.2864, 0.2264, 0.9646], ["S", "1a", 0.5019, 0.3851, 0.5109], ["S", "1a", 0.4652, 0.9093, 0.5419], ["S", "1a", 0.4452, 0.0974, 0.752], ["S", "1a", 0.556, 0.5318, 0.7053], ["S", "1a", 0.5953, 0.4648, 0.3002], ["S", "1a", 0.6, 0.9885, 0.3005], ["S", "1a", 0.7037, 0.8337, 0.0649], ["S", "1a", 0.7087, 0.2893, 0.0777], ["S", "1a", 0.8984, 0.5922, 0.8351], ["S", "1a", 0.8748, 0.1189, 0.848], ["S", "1a", 0.9403, 0.0603, 0.4413], ["S", "1a", 0.9467, 0.5847, 0.424], ["S", "1a", 1.0464, 0.6809, 0.6116]], "relaxed_in": "r²SCAN+rVV10", "starting_structure": "a calculated one from the Materials Project"}, "values": {"filled_shells": {"Sb 5s": {"electrons_per_atom": 1.8, "centre_eV": -8.62, "lower_mark_eV": -14.1, "upper_mark_eV": -1.4}, "Sb 5p": {"electrons_per_atom": 2.4, "centre_eV": null, "lower_mark_eV": null, "upper_mark_eV": -1.8}, "S 3p": {"electrons_per_atom": 4.6, "centre_eV": -2.84, "lower_mark_eV": -6.3, "upper_mark_eV": -0.9}}, "states_at_the_fermi_level_per_eV_per_atom": 0.2, "mean_states_per_eV_per_atom_in_ranges_from_the_fermi_level": {"−1.5 to 0 eV": 0.56, "−0.3 to 0 eV": 0.28, "0 to 0.3 eV": 0.12, "0 to 1.5 eV": 0.082}, "shares_at_the_fermi_level_percent": {"S 3p": 67, "Sb 5s": 20, "Sb 5p": 10, "the rest": 4}, "states_at_the_fermi_level_per_eV_per_atom_of_its_element": {"Sb 5s": 0.11, "Sb 5p": 0.049, "S 3p": 0.21}}, "ground_state": {"method": "r²SCAN+rVV10", "program": "our DFT code", "energy_above_hull_meV_per_atom": 84, "magnetic_order": "none"}, "notes_on_the_results": {"notes": ["Part of Sb 5p lies far down, among the s bands, which pull its lower mark down to −13.0 eV, and can pull its centre too, which comes out at −4.91 eV, so neither is given as a value.", "Within 1.5 eV of the Fermi level the density of states, per eV and atom and averaged over about 0.1 eV, is highest (0.79) at the lower end of that range. Unaveraged, it is under 0.002, as in a gap or a very light band, from about +0.83 to +1.23 eV.", "The remaining notes are on the crystal's structure and ground state.", "The crystal's relaxation moved far from the starting structure.", "The ground state's Fermi level lies about 0.8 eV below a gap of about 0.5 eV, with 3 holes between them for every 29 atoms."]}, "run_times": {"this_property": ["Our DFT code, r²SCAN+rVV10 single point with density of states (29 atoms, 90 k-points, 495-point k-mesh for the density of states): 12 min on 16 vCPUs (AMD EPYC)."]}}